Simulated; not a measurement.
{"formula": "LiVO2(TeO3)", "space_group": "P2_12_12_1", "property": "lattice thermal conductivity", "of": {"temperature_K": 300}, "method": {"name": "the phonons' Boltzmann equation with three-phonon, four-phonon and isotope scattering, and wave-like tunnelling between branches, on forces from r²SCAN", "program": "The DFT code, phono3py 4.13 and FourPhonon 1.3, with our own scripts for the force constants", "known_error": "In our test of r²SCAN near 300 K on 7 crystals with such strongly damped phonons, it was typically a factor of 1.4 from the measured value, and mostly too low."}, "notes": ["The crystal is taken as perfectly ordered, and any mixing of its elements on one kind of site, as in a solid solution, would usually lower the conductivity, and greatly if their masses differ widely.", "The conductivity is a mean over directions, for the perfect lattice as it is at 0 K, whether or not that survives to this temperature.", "The force constants were fitted to the forces in 70 randomly displaced supercells, with Born charges found by perturbation theory with r²SCAN.", "The strongest bonds set the cubic forces' share, which says little of a loosely held atom.", "The carriers' medians are weighted by the heat that each mode carries, and that of the free path needn't be the product of the other two. These medians follow whichever modes still carry the heat, so more scattering can raise them.", "Branches are counted from the lowest at each wavevector.", "The phonons' mesh has 175 wavevectors, and a listed mode's share of the heat is that of all its equivalent wavevectors together. The modes nearest Γ also stand for the longer waves that the mesh misses, so their shares, and those of the lowest frequencies, depend on the mesh.", "Tunnelling between branches is in the conductivity, and is left out of the shares of the heat and of the medians.", "An element's sites are numbered in the order in which the structure lists them.", "Wavevectors q are in the reciprocal axes of the conventional cell.", "The values leave out spin–orbit coupling.", "The remaining notes are on the crystal's structure and ground state.", "In a chromate or an alkali metal's vanadate, the gap in r²SCAN can be too wide, as four were by 15 to 23% in our tests."], "caution": "Some of these results are doubtful; see the notes after them.", "values": {"conductivity_W_per_m_K": 1.4, "conductivity_by_axis_W_per_m_K": {"a": 1.5, "b": 1.4, "c": 1.4}, "isotopically_pure_conductivity_W_per_m_K": 1.4, "conductivity_in_100_nm_grains_W_per_m_K": 1.3, "conductivity_by_axis_within_one_100_nm_grain_W_per_m_K": {"a": 1.4, "b": 1.2, "c": 1.2}, "frequency_below_which_heat_is_carried_in_100_nm_grains_cm-1": {"50%": 46, "90%": 283}, "percent_of_heat_by_the_lowest_three_branches_in_100_nm_grains": 69, "lattice_thermal_diffusivity_mm2_per_s": 0.59, "isochoric_heat_capacity_MJ_per_m3_K": 2.41, "heat_carriers": {"median_free_path_nm": 13, "median_speed_km_per_s": 2.3, "median_lifetime_ps": 5.6, "percent_of_heat_capacity_that_carries_half_the_heat": 0.72}, "frequency_below_which_heat_is_carried_cm-1": {"50%": 43, "90%": 207}, "percent_of_heat_by_frequency_cm-1": {"0 to 50": 64, "50 to 100": 18, "100 to 150": 5, "150 to 200": 3, "200 to 250": 1, "250 to 300": 1, "300 to 350": 1, "350 to 400": 1, "400 to 450": 1, "450 to 500": 1, "over 500": 4}, "percent_of_heat_by_branch": {"1": 28, "2": 30, "3": 15, "4": 3, "5": 2, "6": 2, "7 to 96": 20}, "modes_that_carry_the_most_heat": [{"branch": 2, "at": "q = (1/7, 1/5, 1/5)", "equivalent_wavevectors": 8, "frequency_cm-1": 35, "speed_km_per_s": 2.4, "lifetime_ps": 9.4, "percent_of_heat": 3.9}, {"branch": 1, "at": "q = (0, 0, 1/5)", "equivalent_wavevectors": 2, "frequency_cm-1": 15, "speed_km_per_s": 2.6, "lifetime_ps": 26, "percent_of_heat": 3.2}, {"branch": 2, "at": "q = (0, 0, 1/5)", "equivalent_wavevectors": 2, "frequency_cm-1": 24, "speed_km_per_s": 3.0, "lifetime_ps": 18, "percent_of_heat": 3.0}, {"branch": 2, "at": "q = (1/7, 0, 0)", "equivalent_wavevectors": 2, "frequency_cm-1": 28, "speed_km_per_s": 2.9, "lifetime_ps": 14, "percent_of_heat": 3.0}, {"branch": 2, "at": "q = (1/7, 1/5, 0)", "equivalent_wavevectors": 4, "frequency_cm-1": 35, "speed_km_per_s": 2.7, "lifetime_ps": 9.6, "percent_of_heat": 2.8}, {"branch": 3, "at": "q = (0, 1/5, 0)", "equivalent_wavevectors": 2, "frequency_cm-1": 32, "speed_km_per_s": 3.6, "lifetime_ps": 9.8, "percent_of_heat": 2.8}, {"branch": 2, "at": "q = (0, 1/5, 1/5)", "equivalent_wavevectors": 4, "frequency_cm-1": 28, "speed_km_per_s": 2.6, "lifetime_ps": 12, "percent_of_heat": 2.8}, {"branch": 1, "at": "q = (0, 1/5, 1/5)", "equivalent_wavevectors": 4, "frequency_cm-1": 24, "speed_km_per_s": 2.3, "lifetime_ps": 14, "percent_of_heat": 2.8}], "heat_capacity_weighted_anharmonic_linewidth_percent_of_frequency": 4.8, "cubic_forces_at_classical_thermal_displacements_percent_of_harmonic": 15, "four_phonon_percent_of_heat_carrying_phonons_scattering": 13, "tunnelling_percent_of_conductivity": 33}, "structure": {"cell": {"a": 5.132, "b": 8.331, "c": 9.577}, "sites": [["Li", "4a", 0.037, 0.1195, 0.0262], ["V", "4a", 0.0419, 0.4767, 0.1482], ["Te", "4a", 0.037, 0.1845, 0.6466], ["O", "4a", 0.1589, 0.508, 0.3094], ["O", "4a", 0.1647, 0.0238, 0.5312], ["O", "4a", 0.1843, 0.6758, 0.0811], ["O", "4a", 0.2156, 0.1006, 0.8077], ["O", "4a", 0.2124, 0.3244, 0.0897]], "relaxed_in": "r²SCAN", "starting_structure": "a calculated one from the Materials Project"}, "ground_state": {"method": "r²SCAN", "program": "dft", "energy_above_hull_meV_per_atom": 0, "magnetic_order": "none"}, "notes_on_the_results": {"notes": ["The conductivity would be 11% higher without four-phonon scattering, and unchanged in the relaxation-time approximation.", "Our own correction for the longest sound waves, which phono3py's mesh samples poorly, gives 12% of the conductivity.", "The grains' walls are taken to scatter every phonon. The conductivity in grains includes 0.48 W/(m K) of tunnelling, which was calculated again with the walls' scattering added to the modes' widths. The values by axis within one grain include tunnelling.", "Tunnelling isn't calculated again for the mean values without four-phonon scattering and with one isotope of each element, but is held at 0.48 W/(m K).", "By the fitted force constants, the lowest optical mode at Γ is 67 cm⁻¹, with 49% of its kinetic energy on Te, 30% on O (11% on O2) and 20% on V; and the lowest mode of the waves that double the cell, at q = (0, 0, 1/2), is 39 cm⁻¹, with 54% of its kinetic energy on Te, 27% on O and 17% on V. Under 40 cm⁻¹ the fit can be off by tens of cm⁻¹, and can hide a weak instability. A mode can be low because its atoms are heavy, so these shares needn't show which atom is held most loosely.", "At 300 K its phonons are strongly damped. Heat then also shifts their frequencies, which is left out, and can change the value by a third or more.", "A separate calculation of its harmonic spectrum, by frozen waves, found no imaginary mode at its own wavevectors.", "The remaining notes are on the crystal's structure and ground state.", "Learned potentials relaxed some other structures of this formula and put them higher, and DFT didn't calculate them, so one may still be lower."]}, "run_times": {"this_property": ["Drawing of randomly displaced supercells: 4 s on 4 vCPUs (AMD EPYC).", "r²SCAN single point, 74 runs: from 6 s (160 atoms, 1 k-point) to 59 s (160 atoms, 4 k-points) on 16 vCPUs, summing to 33 min.", "r²SCAN DFPT permittivity and Born charges with their ground state (32 atoms, 24 k-points, further k-points of its own for the field's response): 31 s on 16 vCPUs (Intel Xeon).", "phono3py and FourPhonon, phonon Boltzmann transport with three-phonon scattering and randomly sampled four-phonon processes, after a fit of force constants to given forces (32 atoms, 175 three-phonon q-points): 9.9 min on 16 vCPUs (Intel Xeon).", "Together these used 12 vCPU-hours."]}}